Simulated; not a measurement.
{"formula": "Sr2Rh3AgBi4", "space_group": "P-4m2", "property": "plasma frequency and Fermi velocity", "method": {"name": "r²SCAN+rVV10", "program": "The DFT code and BoltzTraP2 26.3.1", "known_error": "In our tests on 28 metals, its plasma frequencies missed the measured ones by 13% in the median and were mostly too high, most of all in the magnets Fe and FeSn, at 1.7 and 2.6 times the measured."}, "notes": ["BoltzTraP2 interpolated the bands from 550 irreducible k-points. The sums over the Fermi surface are at 300 K, without spin–orbit coupling. The plasma frequency is Drude's, unscreened. All electrons are taken to have one mean free path λ, which isn't calculated. Correlations that make electrons heavier are left out."], "values": {"plasma_frequency_eV": 3.94, "rms_fermi_velocity_1e5_m_per_s": 4.8, "resistivity_times_mean_free_path_1e-16_ohm_m2": 16.1, "lowest_plasma_frequency_eV": 2.93, "highest_plasma_frequency_eV": 4.36, "resistivity_times_mean_free_path_along_best_axis_1e-16_ohm_m2": 13.1, "resistivity_times_mean_free_path_along_worst_axis_1e-16_ohm_m2": 29.1}, "structure": {"cell": {"a": 4.8, "c": 10.689}, "sites": [["Sr", "2g", 0, 0.5, 0.2466], ["Rh", "1a", 0, 0, 0], ["Rh", "2g", 0, 0.5, 0.6188], ["Ag", "1b", 0.5, 0.5, 0], ["Bi", "1c", 0.5, 0.5, 0.5], ["Bi", "1d", 0, 0, 0.5], ["Bi", "2g", 0, 0.5, 0.8665]], "relaxed_in": "r²SCAN+rVV10", "starting_structure": "a calculated one from the Alexandria database"}, "ground_state": {"method": "r²SCAN+rVV10", "program": "dft", "energy_above_hull_meV_per_atom": 81, "magnetic_order": "none"}, "notes_on_the_results": {"notes": ["The plasma frequency is 4.36 eV in the ab plane and 2.93 along c, with a root mean square of 3.94. On their own k-mesh, these sums have 0.64 states per eV and atom at the Fermi level.", "The resistivity times λ is 13.1 × 10⁻¹⁶ Ω m² in the ab plane and 29.1 along c, with a harmonic mean of 16.1."]}, "run_times": {"this_property": ["r²SCAN+rVV10 single point with band energies, 7 runs (10 atoms, 192 k-points): from 11 s (bands at 40 k-points) to 41 s (bands at 320 k-points) on 16 vCPUs (AMD EPYC), summing to 3.2 min.", "BoltzTraP2, band interpolation and Boltzmann transport, 4 runs (10 atoms, 7 bands): from 4 s (40 irreducible k-points) to 6 s (228 irreducible k-points) on 4 vCPUs (AMD EPYC), summing to 20 s.", "Together these used 53 vCPU-minutes."]}}